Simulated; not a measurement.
{"formula": "PdS2Cl6", "space_group": "P-1", "property": "spin–orbit splittings at the band edges", "method": {"name": "r²SCAN with spin–orbit coupling", "program": "dft", "known_error": "In our tests on 11 semiconductors with no atom heavier than tellurium, r²SCAN's split-off energies were typically 5% under the measured ones (in Carrier and Wei, arXiv:cond-mat/0403409), while its gaps are usually too narrow, and its spin splittings have had only one test against measurement (Sakano et al., arXiv:1205.3005)."}, "notes": ["The bands, and so the gap, were made self-consistent with spin–orbit coupling, with no atom moved.", "The crystal has an inversion, which with time reversal keeps every level twofold, so no band's spins are split.", "Coordinates of k are in the reciprocal axes of the conventional cell."], "caution": "The crystal's structure or ground state is in some doubt; see the notes after the results.", "structure": {"cell": {"a": 4.2, "b": 6.851, "c": 8.141, "alpha": 104.19, "beta": 98.56, "gamma": 92.92}, "sites": [["Pd", "1a", 0, 0, 0], ["S", "2i", 0.3184, 0.2354, 0.2194], ["Cl", "2i", 0.0907, 0.4904, 0.2154], ["Cl", "2i", 0.2529, 0.1934, 0.45], ["Cl", "2i", 0.3058, 0.1473, 0.8395]], "relaxed_in": "r²SCAN+rVV10", "starting_structure": "a measured one from the Crystallography Open Database"}, "values": {"r²SCAN_gap_without_the_coupling_eV": 1.68, "r²SCAN_gap_with_the_coupling_eV": 1.67, "valence_top_at": "near k = (−0.01, 0.16, 0.08)", "conduction_bottom_at": "near k = (0.06, −0.14, 0)", "valence_spin_splitting_meV": 0, "valence_spin_splitting_coefficient_α_eV_Å": 0, "conduction_spin_splitting_meV": 0, "conduction_spin_splitting_coefficient_α_eV_Å": 0}, "ground_state": {"method": "r²SCAN+rVV10", "program": "dft", "energy_above_hull_meV_per_atom": 4, "magnetic_order": "none"}, "notes_on_the_results": {"notes": ["Without the coupling, neither edge is a threefold level that lies clear of the other bands, so no split-off energy is given.", "The remaining notes are on the crystal's structure and ground state.", "In our tests on crystals of molecules, so narrow a gap in r²SCAN+rVV10 was typically 25 to 40% narrower than HSE06's."]}, "run_times": {"this_property": ["r²SCAN single point (9 atoms, 54 k-points): 9 s on 4 vCPUs (AMD EPYC).", "r²SCAN single point (9 atoms, 180 k-points): 8 s on 16 vCPUs (AMD EPYC).", "r²SCAN single point with band energies, 2 runs (9 atoms, 54 k-points): 8 s (bands at 82 k-points) and 9 s (bands at 179 k-points) on 16 vCPUs (AMD EPYC).", "r²SCAN single point with band energies (9 atoms, 54 k-points, bands at 15 k-points): 9 s on 4 vCPUs (AMD EPYC).", "r²SCAN+SOC single point with band energies (9 atoms, 54 k-points, with a search for the band edges over many further k-points): 9 s on 16 vCPUs (AMD EPYC).", "Together these used 10 vCPU-minutes."]}}